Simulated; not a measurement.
{"formula": "LiPaN2", "space_group": "I4_1/amd", "property": "orbital make-up of the electronic states", "method": {"name": "r²SCAN, with Löwdin's projections of the states", "program": "our DFT code", "known_error": "In our tests on 61 crystals, our DFT code and VASP agreed within 0.05 eV on a centre and 1 point on a share nine times in ten, but another choice of orbitals often changes a share by 10 to 60% of itself, and typically moves a centre by 0.1 eV, or by 0.3 for an early metal's d and 0.7 for a metal's p."}, "notes": ["Our DFT code projects the states on free atoms' orbitals, made orthogonal by Löwdin's method, and our own script averages over energy, so counts and shares are approximate.", "A shell's centre is the mean energy of the middle 80% of its filled states, over all its element's atoms, and its marks are the means around their 10% and 90% points. Its count includes its share of the bonds, so a formally empty shell has one too.", "What a shell has below the lowest energy that is counted, as in the 2s bands of N, O and F, is left out, so its count can be short.", "Energies are from the valence-band top, and states are counted down to −12 eV. A shell may have gaps between its marks, so its centre is a mean and needn't be a level. Weight in a distant band can pull a mark far out, and the centre too.", "In reality the 5f states of Pa are much changed by spin–orbit coupling and by correlation, which are left out, so their figures are only a rough guide.", "The shares of the highest filled and the lowest empty state are means over any states that are degenerate with them. Those within 0.3 eV can differ, since a flatter band nearby can outweigh that state.", "The rest of the states lies in shells that aren't named, such as most elements' outer s, or in no orbital, as between the atoms. Most metals' empty p shells aren't projected on, so their neighbours' counts and shares take in part of that weight.", "The d shell of Pa is wide enough to take in part of the neighbours' states, so its weight in the filled states can be too high.", "The remaining notes are on the crystal's structure and ground state.", "Few compounds of Pa have been made, so a missing competing phase is likelier than usual.", "The gap in r²SCAN is typically 20 to 30% too narrow, by our tests.", "With spin–orbit coupling a gap in r²SCAN is usually too narrow, so it needn't be nearer the real one than the gap without."], "structure": {"origin_choice": 2, "cell": {"a": 4.413, "c": 11.441}, "sites": [["Li", "4a", 0, 0.75, 0.125], ["Pa", "4b", 0, 0.25, 0.375], ["N", "8e", 0, 0.25, 0.1682]], "relaxed_in": "r²SCAN", "starting_structure": "a calculated one from the Alexandria database"}, "values": {"filled_shells": {"Pa 6d": {"electrons_per_atom": 2.1, "centre_eV": -3.14, "lower_mark_eV": -6.3, "upper_mark_eV": -1.6}, "Pa 5f": {"electrons_per_atom": 1.6, "centre_eV": -1.78, "lower_mark_eV": -4.0, "upper_mark_eV": -0.7}, "N 2p": {"electrons_per_atom": 3.9, "centre_eV": -2.28, "lower_mark_eV": -3.7, "upper_mark_eV": -1.0}}, "shares_within_0.3_eV_of_the_valence_band_top_percent": {"N 2p": 67, "Pa 5f": 22, "Pa 6d": 2, "the rest": 9}, "shares_within_0.3_eV_of_the_conduction_band_bottom_percent": {"Pa 5f": 89, "Pa 6d": 7, "N 2p": 2, "the rest": 3}, "shares_of_the_highest_filled_state_percent": {"N 2p": 70, "Pa 5f": 20, "the rest": 9}, "shares_of_the_lowest_empty_state_percent": {"Pa 5f": 86, "Pa 6d": 8, "N 2p": 1, "the rest": 5}}, "ground_state": {"method": "r²SCAN", "program": "our DFT code", "energy_above_hull_meV_per_atom": 0, "magnetic_order": "none"}, "run_times": {"this_property": ["Our DFT code, r²SCAN single point with density of states (8 atoms, 6×6×6 k-mesh, 14×14×14 k-mesh for the density of states): 6 s on 16 vCPUs (AMD EPYC)."]}}